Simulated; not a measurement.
{"formula": "Pt2Cu", "space_group": "Cmcm", "property": "relaxed structure and formation energy", "method": {"name": "r²SCAN", "program": "our DFT code", "known_error": "On alloys and other crystals with few anions or none in our tests, it missed measured formation enthalpies by 0.05 eV per atom and volumes by 1.5% on average. Its competing phases and elements may have used any of our builds. Put on one zero, their energies agreed within 0.13 meV per atom in nine of ten, but about one magnetic run in fifty ended in another state."}, "notes": ["A learned potential took the relaxation's first steps, and DFT finished it. No distortion of lower symmetry was looked for, except any that an order of spins or orbitals brings, so the crystal may be unstable against one.", "The values with spin–orbit coupling rest on a further run, with no atom moved. All the others leave it out. In our tests on six compounds, our DFT code and VASP differed by 0.01 eV per atom on average in the coupling's effect on the formation energy.", "The hull is built from a list of measured and predicted phases of these elements, in the same method. Most of those were relaxed by a learned potential and then loosely by DFT, which in a few left the potential's cell as it was.", "In our tests the cohesive energies of 22 transition metals missed by 0.4 eV per atom on average, and a compound carries its elements' errors in proportion.", "The states at the Fermi level are averaged over about 0.1 eV.", "A label such as Pt1 counts that element's sites, in the structure's order.", "The formation energy is relative to fcc Pt and fcc Cu."], "structure": {"cell": {"a": 3.79, "b": 11.561, "c": 3.877}, "sites": [["Pt", "4c", 0, 0.0788, 0.25], ["Pt", "4c", 0, 0.7539, 0.25], ["Cu", "4c", 0, 0.4184, 0.25]], "relaxed_in": "r²SCAN", "before_relaxation": {"source": "a calculated one from the Alexandria database", "space_group": "Cmcm", "cell": {"a": 3.83, "b": 11.654, "c": 3.92}, "sites": [["Pt", "4c", 0, 0.079, 0.25], ["Pt", "4c", 0, 0.7538, 0.25], ["Cu", "4c", 0, 0.4185, 0.25]]}}, "values": {"formation_energy_eV_per_atom": -0.129, "energy_above_hull_meV_per_atom": 27, "cohesive_energy_eV_per_atom": 5.21, "band_gap_eV": 0.0, "states_at_fermi_level_per_eV_per_atom": 0.66, "unenhanced_sommerfeld_coefficient_mJ_per_K2_per_mol_of_atoms": 1.56, "density_g_per_cm3": 17.74, "volume_Å3_per_atom": 14.16, "magnetic_order": "none", "formation_energy_with_spin_orbit_eV_per_atom": -0.117, "band_gap_with_spin_orbit_eV": 0.0, "states_at_fermi_level_with_spin_orbit_per_eV_per_atom": 0.74, "dimensions_of_bonding": 3, "is_polar": false, "nearest_neighbours_Å": {"Pt–Cu": 2.65}, "neighbours": {"Pt1": "6 Cu (2 at 2.65 and 4 at 2.71 Å) and 6 Pt (2 at 2.66, 2 at 2.74 and 2 at 2.77 Å) [cuboctahedron]", "Pt2": "4 Cu (2 at 2.69 and 2 at 2.78 Å) and 8 Pt (4 at 2.71, 2 at 2.74 and 2 at 2.77 Å) [cuboctahedron]", "Cu": "10 Pt at 2.65 to 2.78 Å and 2 Cu at 2.70 Å [cuboctahedron]"}, "lowest_mixture_of_other_formulas": [{"formula": "Pt3Cu", "space_group": "Cmmm", "share_of_atoms": 0.667, "formation_energy_eV_per_atom": -0.141, "structure_is_from": "Alexandria"}, {"formula": "PtCu", "space_group": "R-3m", "share_of_atoms": 0.333, "formation_energy_eV_per_atom": -0.184, "structure_is_from": "the Materials Project"}], "energy_above_that_mixture_meV_per_atom": 27}, "notes_on_the_results": {"notes": ["Another structure of this formula, one from Alexandria in space group Pnma, lies 1 meV per atom above the crystal, which counts as a tie, and has nearly the same volume.", "No lower state came from starting with parallel spins."]}, "run_times": {"relaxation_and_ground_state": ["The learned potential PET-MAD, first guess at the structure, which DFT may not use (6 atoms): 13 s on 4 vCPUs (Intel Xeon).", "Our DFT code, r²SCAN single point, 5 runs (6 atoms): from 9 s (378 k-points, light settings) to 31 s (378 k-points, spin-polarised, light settings) on 4 vCPUs (Intel Xeon), summing to 99 s.", "Our DFT code, r²SCAN relaxation (6 atoms, 480 k-points, 5 steps): 18 s on 4 vCPUs (Intel Xeon).", "Our DFT code, r²SCAN relaxation (6 atoms, 972 k-points, 5 steps): 24 s on 16 vCPUs (Intel Xeon).", "Our DFT code, r²SCAN single point with band energies (6 atoms, 540 k-points, bands at 375 k-points): 14 s on 16 vCPUs (Intel Xeon).", "Our DFT code, r²SCAN single point with density of states (6 atoms, 288 k-points, 2,304-point k-mesh for the density of states): 37 s on 4 vCPUs (Intel Xeon).", "Our DFT code, r²SCAN+SOC single point with density of states (6 atoms, 288 k-points, 2,304-point k-mesh for the density of states): 42 s on 16 vCPUs (Intel Xeon).", "Together these used 32 vCPU-minutes."]}}